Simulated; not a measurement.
{"formula": "Mn3Ru", "space_group": "Immm", "property": "orbital make-up of the electronic states", "method": {"name": "r²SCAN, with Löwdin's projections of the states", "program": "our DFT code", "known_error": "In our tests on 61 crystals, our DFT code and VASP agreed within 0.05 eV on a centre and 1 point on a share nine times in ten, but another choice of orbitals often changes a share by 10 to 60% of itself, and typically moves a centre by 0.1 eV, or by 0.3 for an early metal's d and 0.7 for a metal's p."}, "notes": ["Our DFT code projects the states on free atoms' orbitals, made orthogonal by Löwdin's method, and our own script averages over energy, so counts and shares are approximate.", "A shell's centre is the mean energy of the middle 80% of its filled states, over all its element's atoms, and its marks are the means around their 10% and 90% points. Its count includes its share of the bonds, so a formally empty shell has one too.", "Energies are from the Fermi level, and states are counted down to −12 eV. A shell may have gaps between its marks, so its centre is a mean and needn't be a level. Weight in a distant band can pull a mark far out, and the centre too.", "Densities of states are of both spins, and are converged to about 5%, except beside narrow peaks and in dips. Those at the Fermi level are averaged over about 0.1 eV, so beside a steep edge they take in its tail.", "The rest of the states lies in shells that aren't named, such as most elements' outer s, or in no orbital, as between the atoms. Most metals' empty p shells aren't projected on, so their neighbours' counts and shares take in part of that weight.", "The remaining notes are on the crystal's structure and ground state.", "A non-collinear magnetic order, of which none was calculated, may be lower.", "r²SCAN can give a metal moments that are too large, or that the real one lacks, and can choose the wrong order.", "r²SCAN's large moments on Mn made several metals' volumes over 5% too large in our tests."], "structure": {"cell": {"a": 3.307, "b": 4.086, "c": 16.338}, "sites": [["Mn", "2a", 0, 0, 0], ["Mn", "2c", 0.5, 0.5, 0], ["Mn", "4i", 0, 0, 0.2461], ["Mn", "4j", 0.5, 0, 0.1251], ["Ru", "4j", 0.5, 0, 0.3752]], "relaxed_in": "r²SCAN", "starting_structure": "a calculated one from the Alexandria database"}, "values": {"filled_shells": {"Mn 3d": {"electrons_per_atom": 5.6, "centre_eV": -3.27, "lower_mark_eV": -4.7, "upper_mark_eV": -1.2}, "Ru 4d": {"electrons_per_atom": 7.6, "centre_eV": -2.44, "lower_mark_eV": -4.7, "upper_mark_eV": -0.9}}, "states_at_the_fermi_level_per_eV_per_atom": 0.49, "mean_states_per_eV_per_atom_in_ranges_from_the_fermi_level": {"−1.5 to 0 eV": 0.91, "−0.3 to 0 eV": 0.54, "0 to 0.3 eV": 0.59, "0 to 1.5 eV": 0.94}, "shares_at_the_fermi_level_percent": {"Mn 3d": 48, "Ru 4d": 24, "the rest": 28}, "states_at_the_fermi_level_per_eV_per_atom_of_its_element": {"Mn 3d": 0.32, "Ru 4d": 0.48}}, "ground_state": {"method": "r²SCAN", "program": "our DFT code", "energy_above_hull_meV_per_atom": 6, "magnetic_order": "antiferromagnetic"}, "notes_on_the_results": {"notes": ["Within 1.5 eV of the Fermi level the density of states, per eV and atom and averaged over about 0.1 eV, is highest (1.64) at the upper end of that range. Within 1.5 eV of the Fermi level it is lowest (0.47) at −0.05 eV.", "The remaining notes are on the crystal's structure and ground state.", "The crystal's relaxation began in space group I4/mmm with 8 atoms in the primitive cell, and didn't keep that symmetry.", "The crystal lies 6 meV per atom above another structure of this formula, one from our own calculations in space group P4/mmm."]}, "run_times": {"this_property": ["Our DFT code, r²SCAN single point with density of states (16 atoms, 297 k-points, 1,280-point k-mesh for the density of states, spin-polarised): 4.7 min on 16 vCPUs (Intel Xeon)."]}}